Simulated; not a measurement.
{"step": "Mo(N(CH3)2)4* → Mo(N(CH3)2)3* + N(CH3)2*", "covered_by": "O*, 18 in the cell, or 10.8 a nm²", "face": "Mo(321)", "about": "Part of a network of reactions for the thermal atomic layer deposition of Mo on itself. The slab was cut from the crystal at rev-vdW-DF2's lattice (a = 3.149 Å), and is 8.2 Å thick, with its lowest 45% of atoms held. It has narrow (110) terraces, between close-packed steps. In rev-vdW-DF2's tests of this slab with Cl, CO and an adatom, a finer k-mesh than the energies' moved an energy of adsorption by up to 0.02 eV (0.9%), a wider cell (where the site was the same) by 0.010 eV (0.5%), and more held layers by 0.007 eV (0.4%), where the percentages are of those energies' mean size.", "method": "Plane-wave PAW DFT in our DFT code. rev-vdW-DF2 made the structures and vibrations, from starts that learned potentials proposed, and r²SCAN+rVV10, optB88-vdW and RPBE are single points on those structures. optB88-vdW is close kin to rev-vdW-DF2, so their agreement shows little. RPBE has no dispersion, so it binds large fragments too weakly, to the slab and to each other. A star marks what is adsorbed. Energies are electronic, with no zero-point energy unless they say so. PET-MAD ran with D3 dispersion. The slab is Mo99, with its lowest 45 atoms held, in a cell of 1.67 nm² by 27.5 Å, with a dipole correction. Its k-mesh is 2×2 shifted for structures and 2×2 shifted for energies, which are extrapolated from a Gaussian smearing of 0.2 eV. Each energy had a search for lower electronic states. rev-vdW-DF2's also tested for a magnet, and the other methods have spin only where it found one. In a bond or a structure the slab's atoms are marked (s) and the layer's (l), and z is from the slab's highest atom under the layer alone. Atoms count as bonded within 1.22 times the sum of their covalent radii plus 0.1 Å, and hollows of different stacking aren't told apart. Wavenumbers are with the slab held still, so by the reduced mass the stretch of a bond to one of its atoms is too low, by up to about half where that atom is much the lighter. The layer is held still too, so the stretch of a heavy atom's bond to one of its light atoms can be several times too low. The layer's copies are spectators, and whatever the equation names is added to them. Every structure has that same count, which stay whole on the slab but are arranged anew, and its energy is taken against the layer alone, as its own search arranged it, which needn't be the lowest way. What is added can squeeze the spectators into the rest of a small cell, which can cost more than on a wide face at this coverage. Only a metal atom that is added, bare or in a complex, may bond to spectators, and not if one of its ligands is their like. Any other bond to one counts as another species, and so as another step. Whether such a layer would form, or last at a process's temperature, isn't tested here. Each reactant and product is at its lowest found, in a cell of its own with the whole layer. But Mo(N(CH3)2)4* was sought by landing the free molecule, so a lower form may lie behind a barrier. A path may pass through such a form, and the values still count from the given one.", "the_layer_alone_in_rev-vdW-DF2": {"copies_by_their_bonds": {"O to 3 Mo": 18}}, "search": "The learned potential PET-MAD began 18 scans and 40 guesses with the bonds half made, tried tops in 64 further arrangements of the spectators, and refined the lowest. Another search began from a low pose of Mo(N(CH3)2)4* that DFT had relaxed, and DFT also tried pulling that apart. DFT tried only the lowest few paths, and a lower one may exist. Moves between sites, of the spectators too, are taken to be faster than the step.", "known_errors": ["Against 15 barriers of small molecules on Ru, Rh, Ir and NiAl, derived from measurements (three are those of functionals that match molecular beams, one of them RPBE), the mean absolute error was 0.41 eV (46% of the mean size) in rev-vdW-DF2, 0.50 (55%) in r²SCAN+rVV10, 0.35 (39%) in optB88-vdW and 0.16 (18%) in RPBE. On average rev-vdW-DF2 put the 7 from the gas 0.56 eV (77%) too low, the 5 splittings on the surface 0.29 eV (31%) too low and the 3 recombinations 0.28 eV (22%) too high. In rev-vdW-DF2, 29 differences between them of over 0.2 eV (0.87 on average) were 58% off, and 86% had the right sign. So rev-vdW-DF2 missed our pass mark (0.2 eV and 25%, with differences under 50% off and 85% right in sign). RPBE met it. Trends between faces are barely tested. No measured case had a halogen, a precursor or a large ligand, or was on Mo or a silicide.", "In all 26 whole reactions that were checked against tabulated enthalpies (of metal halides, carbonyls and RuO₄), all four methods put the way from the gaseous precursor to the film too far uphill, by a mean 1.6 to 1.9 eV a molecule (47% to 57% of the mean size). Their spread doesn't show this error, and how it's shared among the steps is unknown.", "That check is of clean faces. Among spectators only two values were checked, water's binding among O on Ru and CO's barrier to burning among O on Rh (with 0.44 of a layer, against the measured 0.5), and the mean absolute error was 0.18 eV (20% of the mean size) in rev-vdW-DF2, 0.33 (37%) in r²SCAN+rVV10, 0.18 (21%) in optB88-vdW and 0.27 (30%) in RPBE. These are too few for a pass.", "A lower arrangement may exist. A fragment that is no step's reactant has seldom had such a start.", "Of 161 random states and tops on covered faces, a search twice as long from another seed found one lower by over 0.1 eV for 29 (18%), by 1.12 eV at most, and only a higher one for 25. It found one for 1 of the 2 that had none.", "In 14 random cases with no spin in the narrower cells, VASP's r²SCAN+rVV10 gave the saddles' heights over their two ends within 0.008 eV of this program's on average (1.0% of their mean size), and 0.04 eV at worst."], "outcome": "The top is a saddle that was converged on DFT's forces, with a negative curvature along its mode. DFT relaxations from its two sides gave the structures before and after it. Those could stop at 0.05 eV/Å, so either may be a shelf and no true minimum.", "entrance": "PET-MAD pressed the molecule through the layer onto the slab and lifted it off in several ways, and DFT relaxed only the highest point of the lowest one or two, with the height of its centre held and springs that keep its bonds from stretching far, which can raise it. A point whose layer then moved by over 0.8 Å is passed over, so the easiest way in may be lower. It lay 3.4 Å from the slab, and at -1.48 eV against the free molecule in rev-vdW-DF2. So no clear barrier over the gas was seen, but the potential may hide one further in.", "rates": {"about": "By transition-state theory, at kT/h over the highest in free energy of the top and the two sides, with no tunnelling, diffusion or count of equivalent paths. Where two fragments meet, a constant is per site, and is to be multiplied by both coverages. The adsorbate's atoms vibrate harmonically on a rigid slab, with imaginary modes and those under 50 cm⁻¹ raised to that, which understates the entropy of what is loosely bound. They leave out the layer's own vibrations and the entropy of its arrangements. The products apart have no energy here, so no rise to them is counted.", "°C": [200, 300, 400], "from_the_gas": {"about": "Of an ideal gas that is trapped at every collision, and then either leaves or takes this step, on 15 sites a nm². It assumes a free way to where the path begins, which may be a ready hole in the layer, so the real chance may be orders of magnitude lower.", "collisions_per_site_and_s_at_10_Pa": [4900.0, 4400.0, 4100.0], "log10_chance_per_collision_if_the_way_in_is_free": {"rev-vdW-DF2": [0.0, 0.0, 0.0], "r²SCAN+rVV10": [0.0, 0.0, 0.0], "optB88-vdW": [0.0, 0.0, 0.0], "RPBE": [-20.2, -18.3, -17.0], "range": [20.2, 18.3, 17.0], "range_without_RPBE": [0.0, 0.0, 0.0]}}}, "in_rev-vdW-DF2": {"apart": {"Mo(N(CH3)2)4*": "Mo to 3 Mo; N to 1 Mo (×3)"}, "along_the_path": {"before": {"eV_against_the_top_on_the_structures_mesh": -0.1, "parting_Mo1–N24_Å": 2.12, "bonded": "Mo to 3 Mo; N to 1 Mo (×3)"}, "top": {"eV_against_the_top_on_the_structures_mesh": 0.0, "parting_Mo1–N24_Å": 2.49, "bonded": "Mo to 3 Mo; N to 1 Mo (×2); N to 2 Mo"}, "after": {"eV_against_the_top_on_the_structures_mesh": -0.39, "parting_Mo1–N24_Å": 3.36, "bonded": "Mo to 3 Mo; N to 1 Mo (×2); N to 2 Mo"}}, "at_the_top": {"bonds_to_the_slab_Å": {"Mo1–Mo(s)": [2.5, 2.75, 3.01], "N6–Mo(s)": [2.21], "N24–Mo(s)": [2.27, 2.41], "N33–Mo(s)": [2.15]}, "own_bonds_Å": {"Mo1–N6": 2.12, "C2–N6": 1.48, "N6–C7": 1.48, "Mo1–N15": 2.04, "C11–N15": 1.45, "N15–C16": 1.45, "Mo1–N24": 2.49, "C20–N24": 1.49, "N24–C25": 1.49, "Mo1–N33": 2.14, "C29–N33": 1.49, "N33–C34": 1.48}, "bader_charge_e": -0.16, "bader_charges_e": {"Mo1": 1.3, "C2": 0.28, "N6": -1.09, "C7": 0.28, "C11": 0.34, "N15": -1.05, "C16": 0.34, "C20": 0.28, "N24": -1.08, "C25": 0.27, "C29": 0.27, "N33": -1.08, "C34": 0.28}, "work_function_eV": {"the_layer_alone": 5.27, "with_it": 4.12}, "wavenumbers_cm-1": "56i 51 67 84 96 105 120 126 145 157 165 172 188 198 216 219 224 232 243 254 262 263 271 278 287 293 295 308 316 328 330 385 410 459 477 486 507 514 522 847 874 884 925 972 981 984 1026 1049 1049 1052 1060 1079 1084 1086 1092 1104 1109 1110 1128 1175 1180 1186 1213 1369 1375 1380 1382 1393 1397 1399 1401 1409 1411 1414 1419 1420 1428 1431 1433 1434 1436 1440 1445 1450 1453 1456 1471 2848 2853 2874 2882 2887 2900 2917 2921 2931 2941 2948 2949 2968 2979 2994 3012 3015 3022 3027 3034 3042 3057 3066 3068", "to_the_nearest_spectators_Å": ["H27–O(l) 2.15", "H23–O(l) 2.29", "H35–O(l) 2.41"]}}, "notes": ["On the clean face's lowest proposed path DFT found no saddle, as it only falls towards the products, so there is no top to compare."], "doubts": ["Some of these results are doubtful; see the notes after them."], "notes_on_the_results": {"doubts": ["In rev-vdW-DF2 1 of 4 starts of Mo(N(CH3)2)4* on the clean face didn't stay as they were. The lowest of those became Mo(N(CH3)2)2* + 2 N(CH3)2*, 1.67 eV below the given state, which may be short-lived."]}, "run_times": ["a search for a fragment's layers with the learned potential PET-MAD (139 atoms): 3,742 s on 16 vCPUs (AMD EPYC).", "anneals by molecular dynamics, and relaxations with a learned potential, and not DFT (117 atoms): 138 s on one shared H100.", "relaxations with a learned potential, and not DFT (117 atoms): 1 s on one shared H100.", "rev-vdW-DF2 relaxation of a slab in our DFT code, 5 runs (117 atoms): 170 to 453 s each on 16 vCPUs (AMD EPYC, Intel Xeon).", "rev-vdW-DF2 single point on a slab in our DFT code, with a search for lower electronic states, 4 runs (117 to 154 atoms): 123 to 876 s each on 16 vCPUs (AMD EPYC, Intel Xeon).", "a search for a fragment's poses with the learned potential PET-MAD (136 atoms): 3,778 s on 16 vCPUs (Intel Xeon).", "a search for a step's saddles with the learned potential PET-MAD, 3 runs (136 to 154 atoms): 1,074 to 4,487 s each on 16 vCPUs (AMD EPYC, Intel Xeon).", "a search for a fragment's poses among spectators with the learned potential PET-MAD (154 atoms): 3,132 s on 16 vCPUs (Intel Xeon).", "rev-vdW-DF2 search for a saddle and its ends in our DFT code, with the learned potential PET-MAD choosing the steps, 3 runs (154 atoms): 8,294 to 20,013 s each on 16 vCPUs (AMD EPYC, Intel Xeon).", "r²SCAN+rVV10 single point on a slab in our DFT code, with a search for lower electronic states, 2 runs (117 to 154 atoms): 373 to 620 s each on 16 vCPUs (AMD EPYC, Intel Xeon).", "optB88-vdW single point on a slab in our DFT code, with a search for lower electronic states, 2 runs (117 to 154 atoms): 109 to 132 s each on 16 vCPUs (Intel Xeon).", "RPBE single point on a slab in our DFT code, with a search for lower electronic states, 2 runs (117 to 154 atoms): 69 to 94 s each on 16 vCPUs (AMD EPYC, Intel Xeon).", "a run of our DFT code that needed more memory, 7 runs (154 atoms): 1,635 to 3,325 s each on 16 vCPUs (Intel Xeon).", "rev-vdW-DF2 force constants of an adsorbate by finite differences in our DFT code, 7 runs (154 atoms): 1,646 to 3,065 s each on 32 vCPUs (Intel Xeon)."]}